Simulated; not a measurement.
{"formula": "KP4N7", "space_group": "Pnma", "property": "band gap", "method": {"name": "HSE06, without phonons or spin–orbit coupling, but for the values that name the coupling", "program": "dft"}, "notes": ["HSE06's band edges were sought on its k-mesh, at points where the ground state's bands lie at or near their edges, and where its own levels pointed to a narrower gap. So a place that symmetry doesn't fix is usually taken from those bands, and is only rough.", "Coordinates of k are in the reciprocal axes of the conventional cell."], "values": {"band_gap_eV": 5.37, "gap_type": "indirect", "valence_top_at": "zone-boundary point k = (0.5, 0, 0.5)", "conduction_bottom_at": "near k = (0, 0, 0.33)", "least_direct_gap_eV": 5.41, "least_direct_gap_at": "near k = (0, 0, 0.35)", "band_gap_with_spin_orbit_eV": 5.37}, "structure": {"cell": {"a": 9.86, "b": 12.261, "c": 4.674}, "sites": [["K", "4c", 0.1522, 0.25, 0.238], ["P", "8d", 0.0883, 0.6307, 0.212], ["P", "8d", 0.1564, 0.0005, 0.7193], ["N", "4c", 0.3664, 0.25, 0.797], ["N", "8d", 0.0617, 0.1035, 0.6807], ["N", "8d", 0.1118, 0.6065, 0.8795], ["N", "8d", 0.199, 0.5424, 0.3821]], "relaxed_in": "r²SCAN", "starting_structure": "a calculated one from the Materials Project"}, "ground_state": {"method": "r²SCAN", "program": "dft", "energy_above_hull_meV_per_atom": 0, "band_gap_eV": 4.48, "magnetic_order": "none"}, "notes_on_the_results": {"notes": ["Spin–orbit coupling doesn't change the gap in r²SCAN on this structure, and so is taken not to change HSE06's."], "on_the_method": {"known_error": "In our tests on crystals other than halides to which it gave 4 to 6 eV, HSE06 missed 14 measured band gaps by 0.4 eV on average, nearly always too narrow, and 28 edges of absorption by as much, either way."}}, "run_times": {"this_property": ["HSE06 single point with band energies (48 atoms, 8 k-points, bands at 6 k-points): 47 s on 16 vCPUs (AMD EPYC).", "r²SCAN+SOC single point with band energies (48 atoms, 16 k-points, with a search for the band edges over many further k-points): 51 s on 16 vCPUs (AMD EPYC).", "Together these used 26 vCPU-minutes.", "Of these, the runs added for a study of the band edges with spin–orbit coupling (methods run: r²SCAN+SOC) used 14 vCPU-minutes.", "A calculation may also rest on runs that weren't added for it."]}}